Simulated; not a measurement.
{"formula": "Hf4C3", "space_group": "R-3m", "property": "phonon spectrum", "method": {"name": "harmonic phonons by finite displacements in r²SCAN", "program": "The DFT code for the forces and phonopy 4.13 for the interpolation, with our own scripts for the force constants and sums", "known_error": "In our tests on crystals that r²SCAN makes metals without moments, the entropy at 298 K was typically 2% from the measured one and at worst 13% too low (13 crystals), the highest optical frequency at Γ, without any longitudinal shift, typically 4% and at worst 14% (14), and the zone's boundary wasn't tested."}, "notes": ["The force constants are from frozen waves at 8 distinct wavevectors, on a superlattice that is at least 13 Å across. The softest waves were calculated again with more k-points.", "The electrons are smeared by 0.15 eV, which weakens any anomaly that comes from the Fermi surface.", "The sums over the modes are given whether or not the crystal survives to each temperature, and leave out anharmonicity, thermal expansion and the electrons' part.", "The k-points can move a metal's low modes far: in our tests a denser mesh raised one by half in one metal, and made a large imaginary one real in another.", "An instability that the Fermi surface causes between the calculated wavevectors could be missed, as could a weak one to a uniform strain.", "The Debye temperature is that of a Debye spectrum with the same mean frequency, and can lie far from the usual one, which rests on the sound waves.", "The dispersion's lines are in the reciprocal axes of the conventional cell, and run from Γ up to the wave that doubles the primitive cell. A point with * is interpolated, which is least sure for the lowest branches, and can make a real mode imaginary.", "Wavevectors q are in the reciprocal axes of the conventional cell.", "The values leave out spin–orbit coupling."], "values": {"has_imaginary_modes": false, "highest_frequency_cm-1": 678, "optical_frequencies_at_gamma_cm-1": [68, 68, 111, 111, 125, 138, 138, 164, 228, 438, 524, 524, 528, 528, 552, 576, 576, 650], "frequencies_at_zone_boundary_cm-1": {"q = (0, 0, 3/2)": [18, 18, 64, 64, 64, 96, 113, 113, 137, 137, 180, 225, 429, 523, 523, 535, 535, 560, 575, 575, 649], "q = (0, 1/2, 1)": [120, 128, 136, 138, 144, 146, 152, 158, 169, 186, 189, 219, 519, 533, 550, 556, 559, 579, 608, 628, 678], "q = (1/2, 0, 1/2)": [130, 131, 132, 134, 139, 148, 148, 156, 177, 182, 190, 218, 523, 532, 549, 557, 560, 579, 607, 628, 677]}, "dispersion_cm-1": {"(ζ, 0, 0)": {"ζ = 0": [0, 0, 0, 68, 68, 111, 111, 125, 138, 138, 164, 228, 438, 524, 524, 528, 528, 552, 576, 576, 650], "ζ = 3/8*": [113, 119, 129, 130, 136, 137, 153, 156, 166, 182, 190, 209, 515, 523, 545, 549, 564, 580, 607, 616, 662], "ζ = 3/4": [90, 90, 105, 107, 127, 128, 135, 148, 154, 161, 183, 209, 482, 514, 528, 544, 561, 579, 584, 609, 635], "ζ = 9/8*": [58, 59, 72, 76, 93, 106, 118, 132, 140, 142, 177, 221, 448, 521, 524, 536, 543, 555, 576, 598, 638], "ζ = 3/2": [120, 128, 136, 138, 144, 146, 152, 158, 169, 186, 189, 219, 519, 533, 550, 556, 559, 579, 608, 628, 678]}, "(ζ, ζ, 0)": {"ζ = 0": [0, 0, 0, 68, 68, 111, 111, 125, 138, 138, 164, 228, 438, 524, 524, 528, 528, 552, 576, 576, 650], "ζ = 1/6*": [98, 102, 113, 119, 127, 140, 140, 155, 157, 171, 182, 205, 497, 510, 540, 547, 567, 578, 593, 620, 629], "ζ = 1/4": [120, 131, 132, 138, 144, 147, 158, 166, 172, 181, 192, 200, 519, 524, 557, 568, 570, 598, 606, 626, 650], "ζ = 1/3*": [130, 131, 141, 145, 148, 155, 166, 167, 170, 188, 191, 199, 524, 528, 559, 579, 579, 605, 609, 641, 641], "ζ = 1/2": [120, 128, 136, 138, 144, 146, 152, 158, 169, 186, 189, 219, 519, 533, 550, 556, 559, 579, 608, 628, 678]}, "(0, 0, ζ)": {"ζ = 0": [0, 0, 0, 68, 68, 111, 111, 125, 138, 138, 164, 228, 438, 524, 524, 528, 528, 552, 576, 576, 650], "ζ = 3/8*": [7, 7, 21, 68, 68, 111, 111, 121, 138, 138, 167, 227, 437, 524, 524, 529, 529, 553, 576, 576, 650], "ζ = 3/4*": [12, 12, 40, 66, 66, 112, 112, 112, 138, 138, 173, 227, 434, 523, 523, 532, 532, 556, 576, 576, 650], "ζ = 9/8*": [16, 16, 56, 65, 65, 102, 112, 112, 137, 137, 178, 226, 430, 523, 523, 534, 534, 559, 575, 575, 649], "ζ = 3/2": [18, 18, 64, 64, 64, 96, 113, 113, 137, 137, 180, 225, 429, 523, 523, 535, 535, 560, 575, 575, 649]}}, "density_of_states": {"bin_width_cm-1": 40, "percent_of_modes": [0, 2, 9, 28, 14, 5, 0, 0, 0, 0, 0, 1, 5, 13, 11, 9, 3]}, "mean_frequency_cm-1": 328, "mean_frequency_by_element_cm-1": {"Hf": 149, "C": 565}, "debye_temperature_of_the_mean_frequency_K": 628, "widest_gap_cm-1": 201, "branch_groups": [{"branches": 12, "range_cm-1": [0, 228], "kinetic_energy_percent": {"Hf": 99}}, {"branches": 9, "range_cm-1": [429, 678], "kinetic_energy_percent": {"C": 99}}], "zero_point_energy_meV_per_atom": 60.9, "vibrational_free_energy_meV_per_atom": {"50 K": 61, "100 K": 59, "200 K": 47, "298 K": 27, "600 K": -70, "1000 K": -255}, "vibrational_entropy_J_per_K_mol_atoms": {"50 K": 1.6, "100 K": 6.6, "200 K": 15.7, "298 K": 22.8, "600 K": 38.0, "1000 K": 50.2}, "isochoric_heat_capacity_J_per_K_mol_atoms": {"50 K": 4.3, "100 K": 10.2, "200 K": 16.1, "298 K": 19.6, "600 K": 23.3, "1000 K": 24.3}, "isochoric_specific_heat_at_298_K_J_per_g_K": 0.183, "mean_on_site_force_constant_N_per_m": {"Hf": 261, "C": 229}, "rms_displacement_along_one_axis_at_298_K_Å": {"Hf": 0.052, "C": 0.062}, "rms_displacement_along_one_axis_at_0_K_Å": {"Hf": 0.026, "C": 0.051}, "rms_displacement_by_axis_at_298_K_Å": {"Hf": {"c": 0.05, "perpendicular to c": 0.053}, "C": {"c": 0.063, "perpendicular to c": 0.061}}}, "structure": {"cell": {"a": 3.29, "c": 31.862}, "sites": [["Hf", "6c", 0, 0, 0.1226], ["Hf", "6c", 0, 0, 0.2926], ["C", "3a", 0, 0, 0], ["C", "6c", 0, 0, 0.4189]], "relaxed_in": "r²SCAN", "starting_structure": "a calculated one from the Open Quantum Materials Database"}, "ground_state": {"method": "r²SCAN", "program": "dft", "energy_above_hull_meV_per_atom": 36, "magnetic_order": "none"}, "notes_on_the_results": {"notes": ["The zone's boundary is listed only where a wave doubles the cell. The softest mode there has 95% of its kinetic energy on Hf, and moves the atoms mostly perpendicular to c."]}, "run_times": {"this_property": ["r²SCAN single point (7 atoms, 1,024 k-points): 16 s on 4 vCPUs (AMD EPYC).", "r²SCAN single point, 59 runs: from 15 s (7 atoms, 3,136 k-points) to 6.8 min (28 atoms, 256 k-points) on 16 vCPUs, summing to 95 min.", "phonopy, phonon spectrum and thermal properties from given force constants (7 atoms): 1 s on 4 vCPUs (AMD EPYC).", "phonopy, phonon density of states from given force constants (7 atoms): 2 s on 4 vCPUs (AMD EPYC).", "phonopy, phonon dispersion from given force constants (7 atoms): 1 s on 4 vCPUs (AMD EPYC).", "Together these used 25 vCPU-hours."]}}